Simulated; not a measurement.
{"formula": "FeSO4·H2O", "space_group": "C2/c", "property": "relaxed structure and ground state", "method": {"name": "MS2", "program": "VASP 6.6.1", "in_general": "The crystal is relaxed with density functional theory in VASP, a plane-wave PAW code, using MS2, a meta-GGA functional, with spin. DFT starts from a learned potential's guess (PET-MAD or PET-OMat) where that lies near the starting structure, and from the starting structure too where the guess goes far. A few collinear magnetic orders are tried wherever a moment survives, and the relaxation keeps the starting symmetry unless such an order lowers it. All this is at 0 K, for perfectly ordered crystals, without zero-point energy, spin–orbit coupling, a Hubbard U or long-range dispersion forces. VASP gives the energies, forces and stresses, and our own optimiser moves the atoms and the cell, with the stress corrected for the finite cutoff. In our tests, runs on one structure settled in states up to 0.17 eV per atom apart, and volumes were up to 8% too small."}, "structure": {"cell": {"a": 7.014, "b": 7.645, "c": 7.631, "beta": 115.71}, "sites": [["Fe", "4c", 0.25, 0.25, 0], ["H", "8f", 0.0848, 0.0327, 0.7073], ["S", "4e", 0, 0.4116, 0.25], ["O", "4e", 0, 0.8919, 0.25], ["O", "8f", 0.0172, 0.3027, 0.0993], ["O", "8f", 0.1914, 0.4737, 0.8385]], "relaxed_in": "MS2", "starting_structure": "a measured one from the Crystallography Open Database", "before_relaxation": {"space_group": "C2/c", "cell": {"a": 7.116, "b": 7.518, "c": 7.599, "beta": 116.31}, "sites": [["Fe", "4c", 0.25, 0.25, 0], ["H", "8f", 0.0475, 0.0166, 0.6871], ["S", "4e", 0, 0.3962, 0.25], ["O", "4e", 0, 0.8989, 0.25], ["O", "8f", 0.0289, 0.2839, 0.1058], ["O", "8f", 0.1868, 0.4918, 0.8499]]}}, "values": {"volume_Å3_per_atom": 10.24, "density_g_per_cm3": 3.06, "formation_energy_eV_per_atom": -1.233, "band_gap_eV": 1.79, "least_direct_gap_eV": 1.81, "magnetic_order": "antiferromagnetic", "net_spin_moment_μB_per_formula_unit": 0.0, "largest_atomic_spin_moment_μB": 3.38}, "measured": ["Measured at 298 K: a = 7.116 Å, b = 7.518 Å, c = 7.599 Å and β = 116.31° (Kaduk, Acta Crystallographica B, 2002; COD 2103101). The relaxed volume is 1.2% larger. In the measured cell, the relaxed fractional coordinates put every atom but H within 0.18 Å of its measured place, and every H within 0.27 Å. A measured place of H is often rough, above all where it was found with X-rays, which hardly see H and put it too near the atom that it is bonded to."], "notes_on_the_results": {"notes": ["Relaxed FeSO₄·H₂O: space group C2/c, 18 atoms in the primitive cell, 10.24 Å³ per atom, 3.06 g/cm³", "Neighbours: Fe has 6 O (2 at 2.04, 2 at 2.12 and 2 at 2.23 Å) [FeO₆ octahedron, angles 86 to 94°]. H has 1 O at 0.98 Å, and faces 1 O at 1.81 Å (O–H···O 156°). S has 4 O (2 at 1.47 and 2 at 1.50 Å). O1 has 2 H at 0.98 Å (108° apart) and 2 Fe at 2.23 Å (Fe–O–Fe 122°). O2 has 1 S at 1.47 Å and 1 Fe at 2.12 Å (S–O–Fe 137°). O3 has 1 S at 1.50 Å and 1 Fe at 2.04 Å (S–O–Fe 132°). The shortest Fe–Fe distance is 3.90 Å.", "DFT ends in this structure both from the starting structure and from a learned potential's guess.", "Formation energy: −1.233 eV per atom, from ferromagnetic bcc Fe (space group Im-3m), H₂ molecules, orthorhombic S₈ (space group Fddd) and O₂ molecules.", "Magnetism: antiferromagnetic, with no net moment. Spins are opposed in all of the Fe–Fe pairs at 3.90 Å and in none at 5.19 Å. The spins form alternating (001) layers, 3.4 Å apart. The moments within atomic spheres, whose radii are about 0.4 of each atom's shortest bond and so grow with it, are Fe ±3.38, O3 ±0.03 μB.", "This is the lowest state found from ten collinear starts. On the structure relaxed from parallel spins, rougher runs with fewer k-points give the states these energies in meV per Fe, by the share of Fe–Fe pairs that are opposed: this order (all at 3.90 Å and none at 5.19 Å), −10.0; all at 3.90 Å and all at 5.19 Å, −7.3; all at 3.90 Å and half at 5.19 Å, −2.1; half at 3.90 Å and half at 5.19 Å, −2.0; parallel, 0. With the full k-points, and relaxed only where that promised a gain, this state lies 10.0 meV per Fe below parallel spins. Relaxing this order promised next to no gain, so its structure is the one to which the parallel start relaxed. The list leaves out further states, from −1.9 up.", "Band gap (MS2): 1.79 eV, indirect, from the zone-boundary point k = (0, 1, 0) to the zone-boundary point k = (0.5, 0.5, 0). The least direct gap is 1.81 eV, at the zone-boundary point k = (0.5, 0.5, 0). Here k is in the reciprocal axes of the conventional cell."]}, "run_times": {"this_calculation": ["VASP, MS2 single point, 9 runs (18 atoms, light settings): from 2.5 min (32 k-points) to 12 min (32 k-points, spin-polarised) on 4 vCPUs (AMD EPYC), summing to 74 min.", "VASP, MS2 single point, 10 runs: from 3.7 min (18 atoms, 128 k-points) to 23 min (72 atoms, 12 k-points, spin-polarised, light settings) on 16 vCPUs, summing to 91 min.", "The learned potential PET-OMat, finite-difference Hessian to precondition DFT's relaxation, 4 runs (18 atoms): 11 to 12 s each on 4 vCPUs (AMD EPYC), summing to 45 s.", "VASP, MS2 relaxation, 4 runs (18 atoms): from 4.9 min (32 k-points, 3 steps) to 37 min (18 k-points, spin-polarised, 9 steps) on 16 vCPUs, summing to 82 min.", "VASP, MS2 single point with band energies (18 atoms, 128 k-points, bands at 185 k-points, spin-polarised): 26 min on 16 vCPUs (AMD EPYC).", "Together these used 58 vCPU-hours."]}}